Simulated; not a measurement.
{"formula": "BaCaMgF6", "space_group": "P-31c", "property": "surface energy and band edges", "of": {"face": "(1 0 -1 0)", "termination": "Ca (out of CaMg), with 2 F at 0.25 Å, 2 F at 1.54 Å, Mg (out of CaMg) at 1.63 Å and 2 F at 3.10 Å beneath it as cut"}, "method": {"name": "r²SCAN on a slab, with HSE06 for the band edges that are marked so", "program": "dft", "known_error": "In our tests on ten faces, ionisation energies were on average 0.4 eV off in HSE06 and 0.8 in r²SCAN, and up to 1.1 and 1.7 too low (MgO), and seven faces' affinities 0.3 and 0.4 eV off on average, and up to 0.9 and 1.2; the surface energy is untested."}, "notes": ["The band edges are the crystal's own, and leave out the face's states in the gap.", "The cut isn't flat, but goes round some atoms.", "The cut breaks 6.5 Ba–F (2.62 Å) and 6.5 Ca–F (2.24 Å) bonds per nm², for the two new faces together.", "The slab is bare and stoichiometric. A learned potential (PET-OMat) chose its cut and starting positions, from which r²SCAN relaxed it, with its middle held. A reconstruction may have been missed.", "The remaining notes are on the crystal's structure and ground state.", "The gap of a halide in r²SCAN is typically 25 to 35% too narrow, by our tests."], "caution": "Some of these results are doubtful; see the notes after them.", "values": {"surface_energy_J_per_m2": 0.74, "ionisation_energy_eV": 7.43, "electron_affinity_eV": -0.1, "ionisation_energy_hse06_eV": 8.46, "electron_affinity_hse06_eV": -0.4, "filled_surface_states_above_valence_top_eV": 0.63, "tensile_surface_stress_averaged_over_directions_N_per_m": 0.2, "outer_atoms_move_out_from_slab_middle_A": {"Ca": -0.22}}, "structure": {"cell": {"a": 5.649, "c": 10.852}, "sites": [["Ba", "2b", 0, 0, 0], ["Ca", "2c", "1/3", "2/3", 0.25], ["Mg", "2d", "2/3", "1/3", 0.25], ["F", "12i", 0.0322, 0.3843, 0.6464]], "relaxed_in": "r²SCAN", "starting_structure": "a calculated one from the Alexandria database", "slab": {"atoms": 90, "thickness_A": 24.5, "surface_cell": {"a": 5.65, "b": 10.85, "gamma": 90.0}}}, "ground_state": {"method": "r²SCAN", "program": "dft", "energy_above_hull_meV_per_atom": 76, "magnetic_order": "none"}, "notes_on_the_results": {"notes": ["The slab's lowest empty level lies 0.7 eV below the crystal's conduction band. It isn't counted as a state of the face, since it is bound by under 0.7 eV, if at all, and so probably spreads into the vacuum.", "The gap is wider than any in our tests, so the band edges may be off by more than in those.", "Another cut of this face gives 0.69 J/m²."]}, "run_times": {"this_property": ["The learned potential PET-OMat, first guess at the structure, which DFT may not use (18 atoms): 9 s on 4 vCPUs (AMD EPYC).", "The learned potential PET-OMat, screening and relaxations of candidate slabs, 3 runs (at most 128 atoms): from 4.2 min (1 face) to 12 min (13 faces) on 16 vCPUs (AMD EPYC), summing to 21 min.", "r²SCAN relaxation in a fixed cell, 10 runs (6 k-points, cell with vacuum): from 30 s (54 atoms, 6 steps) to 1.9 min (90 atoms, 7 steps) on 16 vCPUs, summing to 11 min.", "r²SCAN single point, 17 runs (cell with vacuum): from 8 s (54 atoms, 6 k-points) to 2.9 min (90 atoms, 8 k-points) on 16 vCPUs, summing to 14 min.", "r²SCAN single point, 3 runs (18 atoms): from 23 s (40 k-points) to 30 s (56 k-points) on 4 vCPUs (Intel Xeon), summing to 76 s.", "r²SCAN single point with band energies, 5 runs (90 atoms, 8 k-points, bands at 22 k-points, cell with vacuum): 92 s to 6.2 min each on 16 vCPUs, summing to 17 min.", "r²SCAN single point with band energies (18 atoms, 32 k-points, bands at 1 k-point): 11 s on 4 vCPUs (Intel Xeon).", "HSE06 single point (18 atoms, 32 k-points): 19 s on 16 vCPUs (AMD EPYC).", "HSE06 single point, 5 runs (54 atoms, cell with vacuum): from 88 s (6 k-points) to 2.6 min (3 k-points) on 16 vCPUs (Intel Xeon), summing to 11 min.", "Together these used 20 vCPU-hours.", "These runs were for 5 cuts of its faces together."]}}